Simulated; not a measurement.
{"formula": "LaVO4", "space_group": "I4_1/amd", "property": "core-level binding energy in X-ray photoemission", "of": {"line": "La 3d5/2"}, "method": {"name": "HSE06 without the valence electrons' spin–orbit coupling, with a core electron taken out of one atom in a supercell of 48 atoms, and the valence electrons relaxed (ΔSCF)", "program": "dft", "known_error": "In our tests without moments, this calculation in HSE06 put 15 measured lines of elements past Ti too low by 0.4 to 2.8 eV, so only differences between one element's crystals should be set against measurements."}, "notes": ["The hole leaves the supercell charged. The DFT code adds 0.59 eV for its periodic images, with the electrons' permittivity of 3.6 to 4.5 that it gives in r²SCAN.", "Counted from the valence band's top, an energy tells as much of that top as of the atom's charge, and a spectrum that is counted from the Fermi level would lie higher.", "A real line of La is often split, since a hole can change the filling of the f shell or couple to it, and this gives only one energy for it.", "The energies are the calculation's own, with no measured line to set their scale. In the supercell, the DFT code's search for a lower state of the electrons was off. Satellites, vibrations and surfaces are left out.", "The remaining notes are on the crystal's structure and ground state.", "In our tests on thirteen oxides of pentavalent V, the gap in r²SCAN was from 13% narrower than the measured one to 30% wider, and more often wider."], "values": {"binding_energy_from_the_valence_band_top_eV": 827.01, "counted_from": "the valence band's top"}, "structure": {"origin_choice": 2, "cell": {"a": 7.468, "c": 6.543}, "sites": [["La", "4a", 0, 0.75, 0.125], ["V", "4b", 0, 0.25, 0.375], ["O", "16h", 0, 0.0731, 0.2088]], "relaxed_in": "r²SCAN", "starting_structure": "a calculated one from the Materials Project"}, "ground_state": {"method": "r²SCAN", "program": "dft", "energy_above_hull_meV_per_atom": 0, "magnetic_order": "none"}, "notes_on_the_results": {"notes": ["The same calculation in plain r²SCAN gives 829.36 eV. Part of that difference is the core's own, and alike in all of the element's crystals."]}, "run_times": {"this_property": ["HSE06 single point (12 atoms, 32 k-points): 12 s on 16 vCPUs (AMD EPYC).", "r²SCAN DFPT permittivity and Born charges with their ground state (12 atoms, 45 k-points, 45-point k-mesh for the density and further k-points of its own for the field's response): 10 s on 4 vCPUs (AMD EPYC).", "pydefect, image-charge correction: 1 s on 4 vCPUs (AMD EPYC).", "HSE06 ΔSCF core-level binding energy from a ground state and a spin-polarised core-hole run (48 atoms, 2×2×2 k-mesh): 24 min on 16 vCPUs (AMD EPYC).", "r²SCAN single point (12 atoms, 32 k-points): 4 s on 4 vCPUs (AMD EPYC).", "r²SCAN ΔSCF core-level binding energy from a ground state and a spin-polarised core-hole run (48 atoms, 2×2×2 k-mesh): 40 s on 16 vCPUs (AMD EPYC).", "Together these used 6.6 vCPU-hours."]}}